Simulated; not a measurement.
{"formula": "Ba5Mo2O10", "space_group": "Cc", "property": "magnetic ordering temperature, exchange couplings and magnons", "method": {"name": "r²SCAN linear response, with a classical Monte Carlo", "program": "The DFT code and UppASD 6.0.2", "known_error": "On insulators it came within a fifth of the measured ordering temperature for 10 of 16 in our first test, but within a quarter for only 3 of 11 in a second, where it gave 0.5 to 5 times the measured one."}, "notes": ["These values belong to the calculated collinear order, which may well not be the real one, and another order would have others.", "The spins are turned slightly, with all the electrons free to relax, and the energy is mapped on E = −Σ J e·e over pairs of unit vectors, so a positive J favours parallel spins.", "The response is on a k-mesh of 30 points, with 692 empty bands and a smearing of 0.05 eV.", "The response leaves out the U with which the crystal was relaxed.", "The model leaves out anisotropy, which can hold a collinear order against a small gain.", "The Curie–Weiss temperature is much rougher than an ordering temperature, and can have the wrong sign where couplings compete.", "A coupling's neighbours are the number of such pairs that an atom of its first site has, on average.", "With the same couplings, quantum spins S would have mean-field and Curie–Weiss temperatures (S + 1)/S times as large as these classical ones.", "An element's sites are numbered as they come in the structure.", "The remaining notes are on the crystal's structure and ground state.", "The gap in r²SCAN+U may be too narrow, but a U on Mo or W can also open a gap in a crystal that is really a metal.", "r²SCAN+U can choose the wrong magnetic order, or give one to a crystal that really has none.", "A U can give moments to a compound with one d electron that really has none, as it does the metal SrVO₃, and VO₂, whose ions really pair."], "caution": "Some of these results are doubtful; see the notes after them.", "values": {"neel_temperature_K": null, "mean_field_temperature_K": null, "curie_weiss_temperature_K": -214, "model_keeps_the_order": false, "magnon_bandwidth_meV": null, "mean_spins_with_what_they_induce_μB": {"Mo1": 0.71, "Mo2": 0.71}, "chief_couplings": [{"pair": "Mo1–Mo2", "distance_Å": 2.81, "neighbours": 1, "spins": "opposed", "J_meV": -57.0}, {"pair": "Mo1–Mo2", "distance_Å": 6.73, "neighbours": 1, "spins": "parallel", "J_meV": 1.1}, {"pair": "Mo1–Mo2", "distance_Å": 7.08, "neighbours": 1, "spins": "opposed", "J_meV": -0.31}, {"pair": "Mo2–Mo2", "distance_Å": 6.07, "neighbours": 2, "spins": "opposed", "J_meV": -1.1}, {"pair": "Mo2–Mo2", "distance_Å": 6.07, "neighbours": 2, "spins": "opposed", "J_meV": 0.3}, {"pair": "Mo2–Mo2", "distance_Å": 6.07, "neighbours": 2, "spins": "parallel", "J_meV": 0.0}]}, "structure": {"cell": {"a": 6.073, "b": 10.513, "c": 17.877, "beta": 90.46}, "sites": [["Ba", "4a", 0, 0, 0], ["Ba", "4a", 0.0042, -0.0027, 0.2283], ["Ba", "4a", 0.0137, 0.3365, 0.1156], ["Ba", "4a", 0.0079, 0.3164, 0.8825], ["Ba", "4a", 0.0249, 0.3458, 0.3451], ["Mo", "4a", 0.0117, 0.333, 0.5349], ["Mo", "4a", 0.4984, 0.1658, 0.1919], ["O", "4a", 0.2181, 0.4185, 0.6145], ["O", "4a", 0.2468, 0.2428, 0.4948], ["O", "4a", 0.234, 0.2732, 0.7454], ["O", "4a", 0.2493, 0.231, 0.2424], ["O", "4a", 0.2805, 0.098, 0.1085], ["O", "4a", 0.3033, 0.2594, 0.9726], ["O", "4a", 0.431, 0.4283, 0.364], ["O", "4a", 0.4908, 0.3153, 0.1175], ["O", "4a", 0.461, 0.0068, 0.2458], ["O", "4a", 0.4877, 0.0174, 0.9799]], "relaxed_in": "r²SCAN+U (U = 2.7 eV on Mo)", "starting_structure": "a guess, made by putting other elements into another crystal's structure, and relaxing or resizing it with learned potentials"}, "ground_state": {"method": "r²SCAN+U", "program": "dft", "energy_above_hull_meV_per_atom": 30, "magnetic_order": "antiferromagnetic"}, "notes_on_the_results": {"notes": ["In this calculation it is an insulator.", "All of one atom's couplings add up to: Mo1 +57.9, Mo2 +60.6 meV. In such a sum each counts as positive where it favours this order. The model fades them out between 7 and 14 Å, and each sum is of the faded ones, though the chief couplings are given whole. In the model, parallel spins lie 57 meV per spin above this order, with the structure held.", "Cooled in UppASD, the model ends in a spiral or canted state, 0.45 meV per spin below this order. That gain is 1.5% of the cooled state's energy. In that state the Mo2–Mo2 pairs at 6.07 Å that are opposed in this order have a mean cosine of 0.00, and the Mo1–Mo1 pairs at 6.07 Å that are opposed in this order have a mean cosine of 0.00.", "In a classical Monte Carlo (UppASD) the cooled state orders at 9.9 K, against 233 K in mean field. Since that state isn't the collinear order that was calculated, neither of its temperatures is given as a value. In one direction its order has next to no stiffness, since its layers or chains are hardly coupled or since couplings cancel, and a lone layer or chain of such spins never quite orders. So the Monte Carlo's figure is only an estimate: the temperature at which the order spreads across the finite sample that was simulated, or across one of its layers. Whether and where the real crystal orders would depend on its anisotropy and on quantum fluctuations, which are left out.", "The remaining notes are on the crystal's structure and ground state.", "A U works against bonds between atoms of Mo or W, and favours moments in their place: in our tests with r²SCAN, it removed the pairs of MoO₂'s measured structure, and took the real La₂Mo₂O₇ from 9 to 67 meV per atom above the hull. Here such atoms have moments and lie near enough to bond, so those moments, the structure and any gap may be false, and the crystal may seem more stable than it is."]}, "run_times": {"this_property": ["r²SCAN single point (68 atoms, 16 k-points, spin-polarised, light settings): 2.4 min on 16 vCPUs (AMD EPYC).", "r²SCAN single point with exchange couplings (68 atoms, 30 k-points, spin-polarised): 52 min on 32 vCPUs (Intel Xeon).", "UppASD, classical Heisenberg Monte Carlo temperature scan with the model's ground state (8 spins and 316 couplings per cell, supercells of some thousands of spins): 99 s on 16 vCPUs (AMD EPYC).", "Together these used 29 vCPU-hours."]}}